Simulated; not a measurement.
{"formula": "MgCoZn11", "space_group": "C2/m", "property": "relaxed structure and formation energy", "method": {"name": "r²SCAN", "program": "dft", "known_error": "On magnetic metals in our tests, it missed measured formation enthalpies by 0.08 eV per atom and volumes by 2% on average. Its competing phases and elements may have used any of our builds. Put on one zero, their energies agreed within 0.13 meV per atom in nine of ten, but about one magnetic run in fifty ended in another state."}, "notes": ["A learned potential took the relaxation's first steps, and DFT finished it. No distortion of lower symmetry was looked for, except any that an order of spins or orbitals brings, so the crystal may be unstable against one.", "The hull is built from a list of measured and predicted phases of these elements, in the same method. Most of those were relaxed by a learned potential and then loosely by DFT, which in a few left the potential's cell as it was.", "In our tests the cohesive energies of 22 transition metals missed by 0.4 eV per atom on average, and a compound carries its elements' errors in proportion.", "The states at the Fermi level are averaged over about 0.1 eV.", "A label such as Zn1 counts that element's sites, in the structure's order.", "The formation energy is relative to hcp Mg, ferromagnetic fcc Co (lower in r²SCAN than its usual form) and hcp Zn.", "Our list of phases has no other structure of this formula, so none was compared.", "r²SCAN puts the magnetic metals Cr, Fe and Co too low in energy beside many of their compounds, so one that has been made can seem unstable, most of all where that element is among its competing phases. In our tests, the formation energies of CoSb, Co₂P, Zr₂Co, HfCo₂, FeGe, FeSi and Cr₃Si lay about 0.1 to 0.2 eV per atom above measured ones, but those of Pt's alloys with Cr or Fe (CrPt₃, FePt, FePt₃ and Fe₃Pt) lay about as far below."], "caution": "Some of these results are doubtful; see the notes after them.", "values": {"formation_energy_eV_per_atom": -0.027, "energy_above_hull_meV_per_atom": 53, "cohesive_energy_eV_per_atom": 1.77, "band_gap_eV": 0.0, "states_at_fermi_level_per_eV_per_atom": 0.36, "unenhanced_sommerfeld_coefficient_mJ_per_K2_per_mol_of_atoms": 0.84, "density_g_per_cm3": 7.08, "volume_Å3_per_atom": 14.48, "magnetic_order": "antiferromagnetic", "kind_of_order_is_decided_in_this_method": true, "net_moment_μB_per_formula_unit": 0.0, "dimensions_of_bonding": 3, "is_polar": false, "nearest_neighbours_Å": {"Co–Zn": 2.49, "Zn–Zn": 2.5, "Mg–Zn": 3.0}, "neighbours": {"Mg": "18 Zn at 3.00 to 3.36 Å and 2 Co at 3.23 Å", "Co": "10 Zn (4 at 2.49, 2 at 2.51 and 4 at 2.55 Å) and 2 Mg at 3.23 Å [icosahedron]", "Zn1": "8 Zn (4 at 2.51 and 4 at 2.66 Å), 2 Co at 2.51 Å and 2 Mg at 3.28 Å [icosahedron]", "Zn2": "10 Zn at 2.50 to 2.70 Å and 2 Mg at 3.36 Å [distorted icosahedron]", "Zn3": "1 Co at 2.49 Å, 9 Zn at 2.50 to 2.92 Å and 2 Mg at 3.06 and 3.20 Å [distorted icosahedron]", "Zn4": "1 Co at 2.55 Å, 12 Zn at 2.64 to 3.24 Å and 1 Mg at 3.00 Å"}, "lowest_mixture_of_other_formulas": [{"formula": "Co7Zn53", "space_group": "P2", "share_of_atoms": 0.486, "formation_energy_eV_per_atom": -0.059, "structure_is_from": "the Materials Project"}, {"formula": "CoZn13", "space_group": "C2/m", "share_of_atoms": 0.283, "formation_energy_eV_per_atom": -0.047, "structure_is_from": "the Materials Project"}, {"formula": "MgZn2", "space_group": "P6_3/mmc", "share_of_atoms": 0.231, "formation_energy_eV_per_atom": -0.165, "structure_is_from": "the Materials Project"}], "energy_above_that_mixture_meV_per_atom": 53}, "structure": {"cell": {"a": 5.025, "b": 12.459, "c": 6.469, "beta": 111.61}, "sites": [["Mg", "2a", 0, 0, 0], ["Co", "2c", 0, 0, 0.5], ["Zn", "2d", 0, 0.5, 0.5], ["Zn", "4e", 0.25, 0.25, 0], ["Zn", "8j", 0.1199, 0.3933, 0.2177], ["Zn", "8j", 0.1588, 0.1691, 0.3558]], "relaxed_in": "r²SCAN", "before_relaxation": {"source": "a calculated one from the Alexandria database", "space_group": "C2/m", "cell": {"a": 5.151, "b": 12.704, "c": 6.462, "beta": 111.09}, "sites": [["Mg", "2a", 0, 0, 0], ["Co", "2c", 0, 0, 0.5], ["Zn", "2d", 0, 0.5, 0.5], ["Zn", "4e", 0.25, 0.25, 0], ["Zn", "8j", 0.1245, 0.3943, 0.2163], ["Zn", "8j", 0.1572, 0.1677, 0.3546]]}}, "notes_on_the_results": {"notes": ["Only some starts reach its moments, and DFT often gives such a metal moments that the real one lacks, so this one's may not be real."]}, "run_times": {"relaxation_and_ground_state": ["The learned potential PET-OMat, first guess at the structure, which DFT may not use (13 atoms): 7 s on 4 vCPUs (Intel Xeon).", "r²SCAN single point, 3 runs (13 atoms): from 18 s (192 k-points, light settings) to 21 s (48 k-points, spin-polarised) on 4 vCPUs (AMD EPYC), summing to 57 s.", "r²SCAN single point, 12 runs: from 12 s (13 atoms, 192 k-points, spin-polarised, light settings) to 55 s (26 atoms, 240 k-points, spin-polarised) on 16 vCPUs, summing to 5.9 min.", "r²SCAN relaxation, 6 runs: from 23 s (13 atoms, 480 k-points, 4 steps) to 62 s (13 atoms, 240 k-points, spin-polarised, 7 steps) on 16 vCPUs (AMD EPYC), summing to 4.4 min.", "r²SCAN single point with band energies (26 atoms, 240 k-points, bands at 186 k-points, spin-polarised): 2.1 min on 16 vCPUs (AMD EPYC).", "Together these used 3.4 vCPU-hours."]}}